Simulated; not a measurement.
{"formula": "TbVO4", "space_group": "I4_1/amd", "property": "relaxed structure and ground state", "method": {"name": "rev-vdW-DF2", "program": "VASP 6.6.1", "in_general": "The crystal is relaxed with density functional theory in VASP, a plane-wave PAW code, using rev-vdW-DF2, a nonlocal van der Waals functional, with spin. DFT starts from a learned potential's guess (PET-MAD or PET-OMat) where that lies near the starting structure, and from the starting structure too where the guess goes far. A few collinear magnetic orders are tried wherever a moment survives, and the relaxation keeps the starting symmetry unless such an order lowers it. All this is at 0 K, for perfectly ordered crystals, without zero-point energy, spin–orbit coupling or a Hubbard U. VASP gives the energies, forces and stresses, and our own optimiser moves the atoms and the cell, with the stress corrected for the finite cutoff.", "caveats": ["Holding 4f in the core can leave false steps in formation energy against La and Lu, which keep it in the valence. We haven't measured them in rev-vdW-DF2. A frozen 4f shell overstates the lanthanides' contraction. In our r²SCAN tests against measured cells, insulators' volumes were typically 2% too large with Pr or Nd and 1 to 2% too small with Dy to Tm, against 0.5% too large with Y, La or Lu.", "Tb's filled 4f level can really lie above the anions' bands, and narrow the gap greatly. Tb₂O₃'s measured optical gap is 3.8 eV (quoted by Gillen et al., arXiv:1208.0503), while in our test HSE06 gave 5.1 with that shell frozen.", "Our PAW files hold the 4f electrons of Tb in the core, as those of a trivalent ion, so its 4f moments and levels are left out unless a method treats that shell by name."]}, "notes": ["Tb is calculated as trivalent, with its 4f electrons held in the core, so their moment and levels are left out."], "structure": {"origin_choice": 2, "cell": {"a": 7.172, "c": 6.304}, "sites": [["Tb", "4a", 0, 0.75, 0.125], ["V", "4b", 0, 0.25, 0.375], ["O", "16h", 0, 0.066, 0.2011]], "relaxed_in": "rev-vdW-DF2", "starting_structure": "a measured one from the Crystallography Open Database", "before_relaxation": {"space_group": "I4_1/amd", "origin_choice": 2, "cell": {"a": 7.177, "c": 6.329}, "sites": [["Tb", "4a", 0, 0.75, 0.125], ["V", "4b", 0, 0.25, 0.375], ["O", "16h", 0, 0.065, 0.201]]}}, "values": {"volume_Å3_per_atom": 13.51, "density_g_per_cm3": 5.61, "formation_energy_eV_per_atom": -3.202, "band_gap_eV": 2.89, "least_direct_gap_eV": 2.89, "magnetic_order_without_4f_moments": "none"}, "measured": ["Measured at an unlisted temperature: a = 7.177 Å and c = 6.329 Å (Fuess and Kallel, Journal of Solid State Chemistry 5, 11, 1972; COD 1526059). The relaxed volume is 0.5% smaller. In the measured cell, the relaxed fractional coordinates put every atom within 0.01 Å of its measured place."], "notes_on_the_results": {"notes": ["Relaxed TbVO₄: space group I4_1/amd, 12 atoms in the primitive cell, 13.51 Å³ per atom, 5.61 g/cm³", "Neighbours: Tb has 8 O (4 at 2.32 and 4 at 2.44 Å) [distorted TbO₈ triangular dodecahedron]. V has 4 O at 1.72 Å [VO₄ tetrahedron, angles 101 to 114°]. O has 1 V at 1.72 Å and 2 Tb at 2.32 and 2.44 Å. The shortest Tb–V distance is 3.15 Å, Tb–Tb 3.92 Å and V–V 3.92 Å.", "Formation energy: −3.202 eV per atom, from hcp Tb (space group P6_3/mmc), bcc V (space group Im-3m) and O₂ molecules.", "Holding 4f in the core can leave false steps in formation energy against La and Lu, which keep it in the valence. We haven't measured them in rev-vdW-DF2. A frozen 4f shell overstates the lanthanides' contraction. In our r²SCAN tests against measured cells, insulators' volumes were typically 2% too large with Pr or Nd and 1 to 2% too small with Dy to Tm, against 0.5% too large with Y, La or Lu. Tb's filled 4f level can really lie above the anions' bands, and narrow the gap greatly. Tb₂O₃'s measured optical gap is 3.8 eV (quoted by Gillen et al., arXiv:1208.0503), while in our test HSE06 gave 5.1 with that shell frozen.", "Magnetism: no moments survive from a start with parallel spins. Tb's 4f moment is left out, since its 4f electrons are held in the core.", "Band gap (rev-vdW-DF2): 2.89 eV, direct, at Γ."]}, "run_times": {"this_calculation": ["VASP, rev-vdW-DF2 single point, 2 runs (12 atoms): 59 s (3×3×3 k-mesh, spin-polarised, light settings) and 69 s (5×5×5 k-mesh) on 16 vCPUs.", "The learned potential PET-OMat, finite-difference Hessian to precondition DFT's relaxation (12 atoms): 12 s on 4 vCPUs (AMD EPYC).", "VASP, rev-vdW-DF2 relaxation (12 atoms, 3×3×3 k-mesh, 3 steps): 69 s on 16 vCPUs (AMD EPYC).", "VASP, rev-vdW-DF2 single point with band energies (12 atoms, 4×4×4 k-mesh, bands at 79 k-points): 2.3 min on 16 vCPUs (AMD EPYC).", "Together these used 90 vCPU-minutes."]}}